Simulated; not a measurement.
{"formula": "HgCdTe2", "space_group": "Pmn2_1", "property": "point defect", "of": {"defect": "Te vacancy", "site": ["Te", "2a", 0, 0.0841, 0.3739]}, "method": {"name": "HSE06 supercell at one k-point, with the atoms held where r²SCAN+rVV10 left them after a search in PBEsol, and corrected for its size", "program": "VASP 6.6.1, with our DFT code for the band gap and the permittivities, and pydefect 0.10.1 for the correction", "known_error": "Seven anion vacancies' levels were 0.5 eV from measured ones on average."}, "notes": ["Only the nearest neighbours are listed, so longer bonds may be left out.", "The remaining notes are on the crystal's structure and ground state.", "The ground state's two gaps alone don't show whether spin–orbit coupling has inverted the bands.", "With spin–orbit coupling a gap in r²SCAN+rVV10 is usually too narrow, unless the bands are inverted, so it needn't be nearer the real one than the gap without."], "caution": "Some of these results are doubtful; see the notes after them.", "values": {"host_band_gap_eV": 0.72, "stable_charges": [2, 0], "further_charges_may_be_stable": true, "transition_levels": [{"charges": "+2/0", "above_valence_band_eV": 0.52, "below_conduction_band_eV": 0.2}]}, "structure": {"cell": {"a": 4.604, "b": 7.965, "c": 7.568}, "sites": [["Hg", "2a", 0, 0.0829, 0], ["Cd", "2a", 0, 0.4177, 0.4997], ["Te", "2a", 0, 0.0841, 0.3739], ["Te", "2a", 0, 0.4173, 0.8729]], "relaxed_in": "r²SCAN+rVV10", "starting_structure": "a calculated one from the Alexandria database"}, "ground_state": {"method": "r²SCAN+rVV10", "program": "our DFT code", "energy_above_hull_meV_per_atom": 9, "magnetic_order": "none"}, "notes_on_the_results": {"notes": ["Charges from +2 to 0 were calculated, in a supercell of 48 atoms whose images lie 11.0 Å apart. There, at one mean-value k-point, away from Γ, VASP relaxed nine defect structures with PBEsol, and then, with r²SCAN+rVV10, the best at each charge that the defect held. A relaxation stops, often at its first step in the second functional, once it is predicted to gain under 4 meV more in the first or 8 meV in the second, and that gain is counted. One that runs out of steps may have up to 50 meV left. The size correction (after Kumagai and Oba) uses a static permittivity of 13.5 to 14.5 by axis, from our DFT code's perturbation theory with r²SCAN. That functional gives this crystal a direct gap of only 0.34 eV, so the permittivity is a rough one, from a coarse k-mesh that avoids the points of high symmetry. Of two sites it is on the one that is lowest at a charge of +2, by 0.32 eV in PBEsol. Its other charges were started only there, and on another site its levels may differ.", "VASP then ran HSE06 on three of the defect's structures and on the perfect cell, with the atoms held. Those are the states that were stable in r²SCAN or might become so, and the hybrid hasn't tested any other charge. The valence-band top is the perfect cell's highest level, moved by r²SCAN's step from its k-point to the true top, and the gap of 0.7 eV is HSE06's by our DFT code. These values leave out spin–orbit coupling, which narrows the ground state's gap by 0.23 eV.", "As the Fermi level rises through the gap, the defect's charge goes from +2 to 0. (+2/0) lies 0.52 eV above the valence-band top and 0.20 eV below the conduction-band bottom. It takes more than one electron at once (negative U), and there the charge +1 lies 0.18 eV higher by a hydrogen-like estimate. No negative state was found to be stable in the gap.", "Counting from the valence-band top, the study from r²SCAN+rVV10's energies, in the same gap, has (+2/0) at 0.23 eV.", "At a charge of +2, its 3 nearest Hg (at first 2.83 Å away) move about 0.7 Å outwards, and its nearest Cd (at first 2.82 Å away) moves about 0.65 Å outwards. At a charge of 0, one Hg atom nearby moves 1.9 Å towards the site, and then has 1 Cd at 2.87 Å and 2 Te at 3.41 to 3.48 Å.", "No run was made at a negative charge, since the search stops where PBEsol shows no level of the defect's own for more electrons, so such a state isn't ruled out.", "Another form of this crystal is 5 meV per atom lower, so this one may be unstable to a distortion that this supercell can't hold.", "The remaining notes are on the crystal's structure and ground state.", "In r²SCAN+rVV10, a gap as narrow as this crystal's is often half the real one, or less."]}, "run_times": {"this_property": ["Our DFT code, r²SCAN single point, 2 runs (8 atoms): 10 s (45 k-points) and 20 s (144 k-points) on 4 vCPUs.", "Our DFT code, r²SCAN single point with band energies (8 atoms, 90 k-points, bands at 111 k-points): 14 s on 16 vCPUs (AMD EPYC).", "Our DFT code, r²SCAN single point with band energies, 2 runs (8 atoms, 90 k-points, bands at 4 k-points): 15 to 18 s each on 4 vCPUs (AMD EPYC).", "Our DFT code, HSE06 single point (8 atoms, 54 k-points): 1.8 min on 16 vCPUs (AMD EPYC).", "Our DFT code, r²SCAN single point with band energies (8 atoms, 72 k-points, bands at 4 k-points): 15 s on 4 vCPUs (AMD EPYC).", "Our DFT code, r²SCAN DFPT permittivity and Born charges with their ground state (8 atoms, 45 k-points): 3.0 min on 16 vCPUs (AMD EPYC).", "Our DFT code, r²SCAN DFPT Γ-point phonons with their ground state (8 atoms, 45 k-points): 15 min on 16 vCPUs (AMD EPYC).", "pydefect, finite-size charge corrections, 10 runs: 2 to 3 s each on 4 vCPUs, summing to 27 s.", "Its runs, timed or not, include those on the perfect crystal, and the semilocal search for the defect's structures."]}}